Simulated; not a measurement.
{"formula": "GaTaOBr4", "space_group": "C2", "property": "spin–orbit splittings at the band edges", "method": {"name": "r²SCAN with spin–orbit coupling", "program": "dft", "known_error": "In our tests on 11 semiconductors with no atom heavier than tellurium, r²SCAN's split-off energies were typically 5% under the measured ones (in Carrier and Wei, arXiv:cond-mat/0403409), while its gaps are usually too narrow, and its spin splittings have had only one test against measurement (Sakano et al., arXiv:1205.3005)."}, "notes": ["The bands, and so the gap, were made self-consistent with spin–orbit coupling, with no atom moved.", "Coordinates of k are in the reciprocal axes of the conventional cell.", "The remaining notes are on the crystal's structure and ground state.", "The gap of a halide in r²SCAN+rVV10 is typically 25 to 35% too narrow, by our tests."], "structure": {"cell": {"a": 13.193, "b": 3.861, "c": 7.404, "beta": 106.71}, "sites": [["Ga", "2a", 0, 0, 0], ["Ta", "2b", 0, 0.5488, 0.5], ["O", "2b", 0, 0.0696, 0.5], ["Br", "4c", 0.1399, 0.577, 0.3251], ["Br", "4c", 0.1428, 0.5784, 0.8157]], "relaxed_in": "r²SCAN+rVV10", "starting_structure": "a calculated one from the Alexandria database"}, "values": {"r²SCAN_gap_without_the_coupling_eV": 1.45, "r²SCAN_gap_with_the_coupling_eV": 1.43, "valence_top_at": "zone-boundary point k = (0, 0, 0.5)", "conduction_bottom_at": "near k = (0.06, 0.52, 0)", "valence_spin_splitting_meV": 0, "valence_spin_splitting_coefficient_α_eV_Å": 0.14, "conduction_spin_splitting_meV": 3}, "ground_state": {"method": "r²SCAN+rVV10", "program": "dft", "energy_above_hull_meV_per_atom": 58, "magnetic_order": "none"}, "notes_on_the_results": {"notes": ["Without the coupling, neither edge is a threefold level that lies clear of the other bands, so no split-off energy is given.", "Spins at the valence edge: the band's two branches lie within 1 meV of each other. Near the zone-boundary point k = (0, 0, 0.5) they part by 2αk, with a linear coefficient α of 0.14 eV Å roughly along [0 0 1] and next to nothing across it. The spins keep mostly to one axis, roughly along [1 0 0]. Their component along it makes up 96% of their squared length, with each direction of k weighted by its splitting squared. Rashba's pattern makes up 55% of the spins' squared length, with the same weights.", "Spins at the conduction edge: the band's two branches lie 2.8 meV apart. The edge is a valley away from the k-points at which time reversal makes them meet, so it has no linear coefficient."]}, "run_times": {"this_property": ["r²SCAN single point, 2 runs (7 atoms): 11 s (60 k-points) and 18 s (225 k-points) on 4 vCPUs (Intel Xeon).", "r²SCAN single point with band energies, 2 runs (7 atoms, 60 k-points): 10 s (bands at 13 k-points) and 19 s (bands at 88 k-points) on 4 vCPUs (Intel Xeon).", "r²SCAN+SOC single point with band energies (7 atoms, 60 k-points, with a search for the band edges over many further k-points): 35 s on 16 vCPUs (Intel Xeon).", "Together these used 13 vCPU-minutes."]}}